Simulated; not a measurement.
{"formula": "Rb2KHgF6", "space_group": "P-1", "property": "electric field gradients and quadrupole couplings", "method": {"name": "r²SCAN", "program": "dft", "known_error": "These runs use the DFT code's usual PAW data, as the ground state did."}, "notes": ["The gradients are for atoms at rest. Vzz is the tensor's principal value of largest size. A coupling is the size of eQVzz/h, for the isotope's tabulated quadrupole moment Q (Stone, IAEA, INDC(NDS)-0833, 2021). A site's number counts its element's sites in the structure's order.", "Spin–orbit coupling is left out, which can move the gradients at and beside Hg. In our tests it moved some heavy elements' by next to nothing, and Bi's in Bi₂Se₃ by over half.", "We haven't compared a gradient at Hg with measurement, so the known error doesn't cover it.", "The gradients are those of the magnetic state, whose order, uneven filling of the orbitals or slight distortion can give a site a gradient or an asymmetry that the structure's symmetry forbids. Where it makes a site's atoms differ, the largest is given. An NQR line leaves out the hyperfine field of that order, which would split it.", "The remaining notes are on the crystal's structure and ground state.", "r²SCAN can choose the wrong magnetic order, or give one to a crystal that really has none."], "caution": "The crystal's structure or ground state is in some doubt; see the notes after the results.", "values": {"sites": {"Rb": {"Vzz_1e21_V_per_m2": -2.12, "asymmetry": 0.1, "isotope": "87Rb", "quadrupole_coupling_size_MHz": 6.86, "highest_NQR_line_MHz": 3.44}, "K": {"Vzz_1e21_V_per_m2": -1.63, "asymmetry": 0.6, "isotope": "39K", "quadrupole_coupling_size_MHz": 2.37, "highest_NQR_line_MHz": 1.26}, "Hg": {"Vzz_1e21_V_per_m2": -17.1, "asymmetry": 0.14, "Vzz_axis": "at 90° to its shortest bond (to F)", "isotope": "201Hg", "quadrupole_coupling_size_MHz": 160, "highest_NQR_line_MHz": 80.5}, "F1": {"Vzz_1e21_V_per_m2": 17.1, "asymmetry": 0.05}, "F2": {"Vzz_1e21_V_per_m2": 3.59, "asymmetry": 0.07}, "F3": {"Vzz_1e21_V_per_m2": 16.5, "asymmetry": 0.04}}}, "structure": {"cell": {"a": 6.132, "b": 6.556, "c": 6.391, "alpha": 118.38, "beta": 90.68, "gamma": 117.25}, "sites": [["Rb", "2i", 0.2516, 0.5004, 0.7345], ["K", "1a", 0, 0, 0], ["Hg", "1f", 0.5, 0, 0.5], ["F", "2i", 0.1883, -0.0125, 0.35], ["F", "2i", 0.2574, 0.5172, 0.2911], ["F", "2i", 0.3687, 0.0243, 0.807]], "relaxed_in": "r²SCAN", "starting_structure": "a calculated one from the Alexandria database"}, "ground_state": {"method": "r²SCAN", "program": "dft", "energy_above_hull_meV_per_atom": 0, "magnetic_order": "ferromagnetic", "kind_of_order_is_decided_in_this_method": false}, "notes_on_the_results": {"notes": ["The remaining notes are on the crystal's structure and ground state.", "The magnetic order is undecided, since the lowest states are too close to rank with confidence.", "The gap depends on the order: in r²SCAN and on the same k-points, another state, with opposed spins and no net moment, has a gap that is 0.13 eV wider.", "In r²SCAN, a gap as narrow as this crystal's is often half the real one, or less."]}, "run_times": {"this_property": ["r²SCAN single point with electric field gradients (10 atoms, 6×6×6 k-mesh, spin-polarised): 42 s on 4 vCPUs (Intel Xeon)."]}}